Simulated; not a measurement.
{"formula": "AgIn3Sn", "space_group": "Fmmm", "property": "Mössbauer parameters", "of": {"nucleus": "119Sn"}, "method": {"name": "r²SCAN", "program": "dft", "known_error": "In our tests its isomer shifts missed 27 measured ones by 0.12 mm/s on average, and its splittings were typically a quarter off, and too large for tin(II)."}, "notes": ["The parameters are for atoms at rest. Velocities are for the γ ray of 23.87 keV. The splitting has the sign of eQVzz, for the excited level's tabulated quadrupole moment Q of −132 mb (Stone, IAEA, INDC(NDS)-0833, 2021).", "The isomer shift is against CaSnO₃ or SnO₂, from the density at the nucleus by a straight line that is fitted to the measured shifts of 27 sites. How well it ranks similar crystals hasn't been tested.", "Spin–orbit coupling is left out, which can move the gradients at and beside In and Sn. In our tests it moved some heavy elements' by next to nothing, and Bi's in Bi₂Se₃ by over half.", "The remaining notes are on the crystal's structure and ground state.", "r²SCAN puts grey tin, the reference for Sn, about 0.1 eV per atom too far below white tin, the metal (against the real difference in Mehl et al., arXiv:2010.07168). So a metal's formation energy can be about 0.1 eV too high for each Sn atom, as our fit to measured intermetallics also finds, with a wide scatter. That changes its energy above the hull only where elemental Sn is a competing phase."], "caution": "Some of these results are doubtful; see the notes after them.", "structure": {"cell": {"a": 6.327, "b": 9.389, "c": 17.12}, "sites": [["Ag", "8f", 0.25, 0.25, 0.25], ["In", "8i", 0, 0, 0.2205], ["In", "16m", 0, 0.2392, 0.4005], ["Sn", "8g", 0.2416, 0, 0]], "relaxed_in": "r²SCAN", "starting_structure": "a calculated one from the Alexandria database"}, "values": {"sites": {"Sn": {"isomer_shift_mm_per_s": 2.83, "quadrupole_splitting_mm_per_s": -0.03}}}, "ground_state": {"method": "r²SCAN", "program": "dft", "energy_above_hull_meV_per_atom": 120, "magnetic_order": "none"}, "notes_on_the_results": {"notes": ["At Sn, a coarser mesh of k-points changes the quadrupole splitting by 0.03 mm/s.", "So its gradient, in 10²¹ V/m², isn't given as a value: Vzz = +0.40 along c and η = 0.23.", "By Löwdin's projections, Sn's valence shell holds 1.58 s and 2.27 p electrons, of which the p orbital along the axis of Vzz holds 0.77 electrons, and the two across it 0.75 each on average. These counts move charge from anions to cations, so they compare only between sites with like neighbours, and to about 0.03 electron. In our tests an imbalance of under 0.2 electron followed the gradient poorly. In a few test crystals an s electron was worth about +3.6 mm/s of shift, and a p electron −0.4."]}, "run_times": {"this_property": ["r²SCAN single point with electric field gradients, 2 runs (10 atoms): 26 s (768 k-points) and 30 s (1,620 k-points) on 16 vCPUs (Intel Xeon).", "r²SCAN single point (10 atoms, 351 k-points): 64 s on 4 vCPUs (Intel Xeon).", "Together these used 19 vCPU-minutes."]}}